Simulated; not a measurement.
{"material": "amorphous Al₀.₅Hf₀.₅O₁.₂₇N₀.₃₂ on GaN", "family": "amorphous insulators on GaN and silicon carbide", "design": {"channel": "GaN", "host": "Al", "guest": "Hf", "share": 0.5, "nitrogen": 0.2}, "what": "one periodic stack of amorphous Al₀.₅Hf₀.₅O₁.₂₇N₀.₃₂ and GaN(0001), with two interfaces", "formula": "Al23Ga120Hf23H18N137O64", "method": "Quenched from the melt with the learned potential PET-MAD, and partly relaxed in r²SCAN with the channel's inner planes held. The barriers use this stack's line-up, HSE06 edges for the channel, and dielectric-dependent PBE0 edges for the vibrating glass. The channel is two mirrored halves, whose backs are capped with hydrogen and face each other across a gap.", "check_against_measurements": {"summary": "Barriers for holes were compared with 18 photoemission values from three groups, mostly of simple oxides on GaN. A change of insulator within one group's values was 0.63 eV off, against 1.03 eV for predicting no change, but among the metal oxides alone it was hardly better than predicting no change. Barriers for electrons failed the same check (1.6 eV off, no better than no change), and oxynitrides, the interface's own dipole and the other properties are unchecked.", "properties": {"barrier for holes": {"bar": "missed, with an error in a change of 0.63 eV, where 0.5 was allowed and predicting no change gives 1.03", "least_change_taken_as_resolved": "0.65 eV"}}, "failed": {"barrier for electrons": "an error in a change of 1.63 eV, against a bar of 0.50 and 1.60 for predicting no change"}}, "known_limit": "Against 12 measured cases on GaN and SiC, ten of this method's conduction edges were within about 0.8 eV, as often high as low. MgO's was about 3 eV too low, and that of an oxide of Al and Ti 1.5 eV too high. So a change in the barrier for electrons between insulators was no better than predicting none.", "caveats": ["By our own rule, a cell is partly crystallised if its cations' strongest Bragg peak is over half a perfect crystal's. Glassy ones have 0.15 to 0.4 of it, and some lie between.", "The hybrid's gaps of these glasses can miss those of real films by about 2 eV either way. Silica's is 9.9 eV against a measured 8.9 (Afanas'ev and Stesmans, 2000), and MgO's barriers on GaN are 2.3 eV for holes and 0.1 for electrons, against a measured 1.2 and 2.8 (Supardan and colleagues, 2019)."], "against_photoemission": "This very pair wasn't compared. In the check's Al₂O₃ on GaN, the insulator's conduction edge over the channel's valence edge is 0.13 eV above the median of 3 series of measurements (whose values span 0.8 eV), and the barrier for holes is within 0.1 eV of the median of 2 series of measurements (whose values span 0.8 eV). In the check's Al₀.₆₄Ti₀.₃₆O₁.₆₈ on GaN, the insulator's conduction edge over the channel's valence edge is 1.55 eV above one group's measured value, and the barrier for holes is 0.66 eV above one group's measured value. In the check's HfO₂ on GaN, the barrier for holes is 0.31 eV above the median of 2 series of measurements (whose values span 1.3 eV). Nitrogen moves the valence edge, and this design may miss by another amount.", "quench_ps": 13.8, "partly_crystallised": false, "strongest_bragg_peak_of_the_cations": 0.211, "barriers_ev": {"electrons": 1.947, "holes": 0.407}, "r2scan_gap_at_one_k_point_ev": 1.848, "largest_force_left_ev_angstrom": 0.092, "structure_from_learned_potential": {"lattice_angstrom": [[9.567, 5.524, 0.0], [-9.567, 5.524, 0.0], [0.0, 0.0, 46.065]], "sites_fractional": [["Ga", 0.0035, 0.501, 0.6078], ["Ga", 0.1694, 0.8362, 0.608], ["Ga", 0.0034, 0.0035, 0.6086], ["Ga", 0.1671, 0.3324, 0.6073], ["Ga", 0.3321, 0.6658, 0.6049], ["Ga", 0.3358, 0.1676, 0.6079], ["Ga", 0.5043, 0.5032, 0.6081], ["Ga", 0.6686, 0.8336, 0.6131], ["Ga", 0.5017, 0.0014, 0.6119], ["Ga", 0.6671, 0.3353, 0.6077], ["Ga", 0.8363, 0.6739, 0.6082], ["Ga", 0.8336, 0.1688, 0.612], ["N", 0.1649, 0.6675, 0.5934], ["N", 0.3386, 0.0011, 0.5947], ["N", 0.1679, 0.1661, 0.5942], ["N", 0.336, 0.499, 0.5943], ["N", 0.5049, 0.8368, 0.5965], ["N", 0.503, 0.3367, 0.5943], ["N", 0.6693, 0.6729, 0.5948], ["N", 0.8331, 0.0021, 0.5973], ["N", 0.668, 0.1679, 0.5965], ["N", 0.8345, 0.5037, 0.596], ["N", 0.0027, 0.8371, 0.595], ["N", 0.9977, 0.3295, 0.5949], ["Ga", 0.1659, 0.6669, 0.5518], ["Ga", 0.3348, 0.0, 0.5527], ["Ga", 0.1667, 0.1662, 0.5522], ["Ga", 0.3339, 0.4993, 0.552], ["Ga", 0.5024, 0.8353, 0.5534], ["Ga", 0.5003, 0.3338, 0.5522], ["Ga", 0.6669, 0.6684, 0.5528], ["Ga", 0.8327, 0.0002, 0.5539], ["Ga", 0.6668, 0.1661, 0.5533], ["Ga", 0.8334, 0.5007, 0.5528], ["Ga", 0.0006, 0.834, 0.5525], ["Ga", 0.9989, 0.3318, 0.5527], ["N", 0.0, 0.5, 0.5388], ["N", 0.1667, 0.8333, 0.5388], ["N", 0.0, 0.0, 0.5388], ["N", 0.1667, 0.3333, 0.5388], ["N", 0.3333, 0.6667, 0.5388], ["N", 0.3333, 0.1667, 0.5388], ["N", 0.5, 0.5, 0.5388], ["N", 0.6667, 0.8333, 0.5388], ["N", 0.5, 0.0, 0.5388], ["N", 0.6667, 0.3333, 0.5388], ["N", 0.8333, 0.6667, 0.5388], ["N", 0.8333, 0.1667, 0.5388], ["Ga", 0.0, 0.5, 0.4963], ["Ga", 0.1667, 0.8333, 0.4963], ["Ga", 0.0, 0.0, 0.4963], ["Ga", 0.1667, 0.3333, 0.4963], ["Ga", 0.3333, 0.6667, 0.4963], ["Ga", 0.3333, 0.1667, 0.4963], ["Ga", 0.5, 0.5, 0.4963], ["Ga", 0.6667, 0.8333, 0.4963], ["Ga", 0.5, 0.0, 0.4963], ["Ga", 0.6667, 0.3333, 0.4963], ["Ga", 0.8333, 0.6667, 0.4963], ["Ga", 0.8333, 0.1667, 0.4963], ["N", 0.1667, 0.6667, 0.4824], ["N", 0.3333, 1.0, 0.4824], ["N", 0.1667, 0.1667, 0.4824], ["N", 0.3333, 0.5, 0.4824], ["N", 0.5, 0.8333, 0.4824], ["N", 0.5, 0.3333, 0.4824], ["N", 0.6667, 0.6667, 0.4824], ["N", 0.8333, 1.0, 0.4824], ["N", 0.6667, 0.1667, 0.4824], ["N", 0.8333, 0.5, 0.4824], ["N", 0.0, 0.8333, 0.4824], ["N", 1.0, 0.3333, 0.4824], ["Ga", 0.1667, 0.6667, 0.4399], ["Ga", 0.3333, 1.0, 0.4399], ["Ga", 0.1667, 0.1667, 0.4399], ["Ga", 0.3333, 0.5, 0.4399], ["Ga", 0.5, 0.8333, 0.4399], ["Ga", 0.5, 0.3333, 0.4399], ["Ga", 0.6667, 0.6667, 0.4399], ["Ga", 0.8333, 1.0, 0.4399], ["Ga", 0.6667, 0.1667, 0.4399], ["Ga", 0.8333, 0.5, 0.4399], ["Ga", 0.0, 0.8333, 0.4399], ["Ga", 1.0, 0.3333, 0.4399], ["N", 0.0, 0.5, 0.426], ["N", 0.1667, 0.8333, 0.426], ["N", 0.0, 0.0, 0.426], ["N", 0.1667, 0.3333, 0.426], ["N", 0.3333, 0.6667, 0.426], ["N", 0.3333, 0.1667, 0.426], ["N", 0.5, 0.5, 0.426], ["N", 0.6667, 0.8333, 0.426], ["N", 0.5, 0.0, 0.426], ["N", 0.6667, 0.3333, 0.426], ["N", 0.8333, 0.6667, 0.426], ["N", 0.8333, 0.1667, 0.426], ["Ga", 0.0, 0.5, 0.3836], ["Ga", 0.1667, 0.8333, 0.3836], ["Ga", 0.0, 0.0, 0.3836], ["Ga", 0.1667, 0.3333, 0.3836], ["Ga", 0.3333, 0.6667, 0.3836], ["Ga", 0.3333, 0.1667, 0.3836], ["Ga", 0.5, 0.5, 0.3836], ["Ga", 0.6667, 0.8333, 0.3836], ["Ga", 0.5, 0.0, 0.3836], ["Ga", 0.6667, 0.3333, 0.3836], ["Ga", 0.8333, 0.6667, 0.3836], ["Ga", 0.8333, 0.1667, 0.3836], ["N", 0.1667, 0.6667, 0.3697], ["N", 0.3333, 1.0, 0.3697], ["N", 0.1667, 0.1667, 0.3697], ["N", 0.3333, 0.5, 0.3697], ["N", 0.5, 0.8333, 0.3697], ["N", 0.5, 0.3333, 0.3697], ["N", 0.6667, 0.6667, 0.3697], ["N", 0.8333, 1.0, 0.3697], ["N", 0.6667, 0.1667, 0.3697], ["N", 0.8333, 0.5, 0.3697], ["N", 0.0, 0.8333, 0.3697], ["N", 1.0, 0.3333, 0.3697], ["H", 0.3333, 1.0, 0.3475], ["H", 0.1667, 0.1667, 0.3475], ["H", 0.3333, 0.5, 0.3475], ["H", 0.5, 0.8333, 0.3475], ["H", 0.6667, 0.6667, 0.3475], ["H", 0.6667, 0.1667, 0.3475], ["H", 0.8333, 0.5, 0.3475], ["H", 0.0, 0.8333, 0.3475], ["H", 1.0, 0.3333, 0.3475], ["Ga", 0.9997, 0.4994, 0.0007], ["Ga", 0.1644, 0.8325, 0.9981], ["Ga", 0.996, 0.003, 0.0007], ["Ga", 0.1697, 0.3358, 0.9996], ["Ga", 0.3359, 0.6683, 0.0021], ["Ga", 0.3322, 0.165, 0.002], ["Ga", 0.4999, 0.4991, 0.0006], ["Ga", 0.6611, 0.8272, 0.003], ["Ga", 0.506, 0.0005, 0.9993], ["Ga", 0.6692, 0.3388, 0.0006], ["Ga", 0.8376, 0.6739, 0.9959], ["Ga", 0.8307, 0.1666, 0.0008], ["N", 0.1654, 0.6671, 0.013], ["N", 0.3347, 0.9966, 0.0123], ["N", 0.1651, 0.1671, 0.0142], ["N", 0.3369, 0.5026, 0.0149], ["N", 0.4988, 0.8345, 0.0155], ["N", 0.5002, 0.3321, 0.0144], ["N", 0.6692, 0.6631, 0.014], ["N", 0.8268, 0.9993, 0.0149], ["N", 0.6647, 0.1702, 0.0141], ["N", 0.8371, 0.5071, 0.0131], ["N", 0.0007, 0.836, 0.0129], ["N", 0.0006, 0.3332, 0.0137], ["Ga", 0.1663, 0.6671, 0.0562], ["Ga", 0.3336, 0.9988, 0.0558], ["Ga", 0.1661, 0.1668, 0.0565], ["Ga", 0.3341, 0.5001, 0.0568], ["Ga", 0.4999, 0.8338, 0.0572], ["Ga", 0.5005, 0.3334, 0.0567], ["Ga", 0.6676, 0.6655, 0.0563], ["Ga", 0.8327, 0.0003, 0.0569], ["Ga", 0.6661, 0.167, 0.0564], ["Ga", 0.8341, 0.5019, 0.0559], ["Ga", 0.9996, 0.833, 0.0556], ["Ga", 0.0004, 0.3333, 0.0563], ["N", 0.0, 0.5, 0.0703], ["N", 0.1667, 0.8333, 0.0703], ["N", 0.0, 0.0, 0.0703], ["N", 0.1667, 0.3333, 0.0703], ["N", 0.3333, 0.6667, 0.0703], ["N", 0.3333, 0.1667, 0.0703], ["N", 0.5, 0.5, 0.0703], ["N", 0.6667, 0.8333, 0.0703], ["N", 0.5, 0.0, 0.0703], ["N", 0.6667, 0.3333, 0.0703], ["N", 0.8333, 0.6667, 0.0703], ["N", 0.8333, 0.1667, 0.0703], ["Ga", 0.0, 0.5, 0.1128], ["Ga", 0.1667, 0.8333, 0.1128], ["Ga", 0.0, 0.0, 0.1128], ["Ga", 0.1667, 0.3333, 0.1128], ["Ga", 0.3333, 0.6667, 0.1128], ["Ga", 0.3333, 0.1667, 0.1128], ["Ga", 0.5, 0.5, 0.1128], ["Ga", 0.6667, 0.8333, 0.1128], ["Ga", 0.5, 0.0, 0.1128], ["Ga", 0.6667, 0.3333, 0.1128], ["Ga", 0.8333, 0.6667, 0.1128], ["Ga", 0.8333, 0.1667, 0.1128], ["N", 0.1667, 0.6667, 0.1267], ["N", 0.3333, 1.0, 0.1267], ["N", 0.1667, 0.1667, 0.1267], ["N", 0.3333, 0.5, 0.1267], ["N", 0.5, 0.8333, 0.1267], ["N", 0.5, 0.3333, 0.1267], ["N", 0.6667, 0.6667, 0.1267], ["N", 0.8333, 1.0, 0.1267], ["N", 0.6667, 0.1667, 0.1267], ["N", 0.8333, 0.5, 0.1267], ["N", 0.0, 0.8333, 0.1267], ["N", 1.0, 0.3333, 0.1267], ["Ga", 0.1667, 0.6667, 0.1691], ["Ga", 0.3333, 1.0, 0.1691], ["Ga", 0.1667, 0.1667, 0.1691], ["Ga", 0.3333, 0.5, 0.1691], ["Ga", 0.5, 0.8333, 0.1691], ["Ga", 0.5, 0.3333, 0.1691], ["Ga", 0.6667, 0.6667, 0.1691], ["Ga", 0.8333, 1.0, 0.1691], ["Ga", 0.6667, 0.1667, 0.1691], ["Ga", 0.8333, 0.5, 0.1691], ["Ga", 0.0, 0.8333, 0.1691], ["Ga", 1.0, 0.3333, 0.1691], ["N", 0.0, 0.5, 0.183], ["N", 0.1667, 0.8333, 0.183], ["N", 0.0, 0.0, 0.183], ["N", 0.1667, 0.3333, 0.183], ["N", 0.3333, 0.6667, 0.183], ["N", 0.3333, 0.1667, 0.183], ["N", 0.5, 0.5, 0.183], ["N", 0.6667, 0.8333, 0.183], ["N", 0.5, 0.0, 0.183], ["N", 0.6667, 0.3333, 0.183], ["N", 0.8333, 0.6667, 0.183], ["N", 0.8333, 0.1667, 0.183], ["Ga", 0.0, 0.5, 0.2255], ["Ga", 0.1667, 0.8333, 0.2255], ["Ga", 0.0, 0.0, 0.2255], ["Ga", 0.1667, 0.3333, 0.2255], ["Ga", 0.3333, 0.6667, 0.2255], ["Ga", 0.3333, 0.1667, 0.2255], ["Ga", 0.5, 0.5, 0.2255], ["Ga", 0.6667, 0.8333, 0.2255], ["Ga", 0.5, 0.0, 0.2255], ["Ga", 0.6667, 0.3333, 0.2255], ["Ga", 0.8333, 0.6667, 0.2255], ["Ga", 0.8333, 0.1667, 0.2255], ["N", 0.1667, 0.6667, 0.2394], ["N", 0.3333, 1.0, 0.2394], ["N", 0.1667, 0.1667, 0.2394], ["N", 0.3333, 0.5, 0.2394], ["N", 0.5, 0.8333, 0.2394], ["N", 0.5, 0.3333, 0.2394], ["N", 0.6667, 0.6667, 0.2394], ["N", 0.8333, 1.0, 0.2394], ["N", 0.6667, 0.1667, 0.2394], ["N", 0.8333, 0.5, 0.2394], ["N", 0.0, 0.8333, 0.2394], ["N", 1.0, 0.3333, 0.2394], ["H", 0.3333, 1.0, 0.2616], ["H", 0.1667, 0.1667, 0.2616], ["H", 0.3333, 0.5, 0.2616], ["H", 0.5, 0.8333, 0.2616], ["H", 0.6667, 0.6667, 0.2616], ["H", 0.6667, 0.1667, 0.2616], ["H", 0.8333, 0.5, 0.2616], ["H", 0.0, 0.8333, 0.2616], ["H", 1.0, 0.3333, 0.2616], ["Hf", 0.2359, 0.4939, 0.6756], ["O", 0.2118, 0.5639, 0.8002], ["Hf", 0.5735, 0.8343, 0.8767], ["O", 0.6458, 0.7983, 0.7447], ["Hf", 0.8728, 0.3545, 0.6764], ["O", 0.3972, 0.2719, 0.7979], ["O", 0.6244, 0.4497, 0.8379], ["O", 0.5302, 0.8693, 0.7901], ["O", 0.4412, 0.7212, 0.8375], ["O", 0.962, 0.0989, 0.9012], ["O", 0.3977, 0.7503, 0.9084], ["O", 0.0414, 0.0124, 0.7524], ["Al", 0.14, 0.129, 0.9002], ["O", 0.1015, 0.4167, 0.9038], ["O", 0.0476, 0.3797, 0.6949], ["Hf", 0.185, 0.5107, 0.9401], ["Hf", 0.3158, 0.8125, 0.6685], ["Al", 0.8347, 0.3464, 0.9442], ["O", 0.052, 0.7567, 0.7329], ["Al", 0.4982, 0.8148, 0.9429], ["N", 0.3457, 0.1723, 0.648], ["O", 0.3967, 0.6278, 0.7509], ["O", 0.7611, 0.5991, 0.7575], ["O", 0.8053, 0.9138, 0.7878], ["O", 0.658, 0.9746, 0.7099], ["Al", 0.6689, 0.509, 0.9443], ["O", 0.0006, 0.4698, 0.6464], ["Al", 0.4569, 0.4215, 0.8211], ["O", 0.4384, 0.3829, 0.7447], ["O", 0.8668, 0.815, 0.902], ["O", 0.4573, 0.931, 0.8655], ["N", 0.1995, 0.8069, 0.8222], ["Al", 0.1849, 0.7106, 0.7278], ["Al", 0.0682, 0.925, 0.7237], ["O", 0.1596, 0.8429, 0.9571], ["O", 0.485, 0.0887, 0.8122], ["Hf", 0.5556, 0.5879, 0.7524], ["N", 0.8409, 0.1633, 0.7667], ["O", 0.8099, 0.1892, 0.9616], ["N", 0.7771, 0.2485, 0.91], ["Al", 0.4614, 0.373, 0.7077], ["O", 0.097, 0.5356, 0.7482], ["O", 0.8023, 0.1626, 0.6546], ["O", 0.1709, 0.3427, 0.7574], ["Al", 0.4749, 0.1694, 0.781], ["N", 0.8284, 0.6836, 0.9534], ["N", 0.3023, 0.4076, 0.8377], ["Hf", 0.0493, 0.6742, 0.8528], ["N", 0.7474, 0.9462, 0.8436], ["O", 0.1606, 0.7835, 0.8912], ["N", 0.5301, 0.0755, 0.7497], ["Al", 0.2727, 0.5547, 0.8364], ["O", 0.486, 0.2223, 0.7007], ["Al", 0.1447, 0.2385, 0.8385], ["O", 0.9068, 0.6005, 0.8901], ["O", 0.3247, 0.1652, 0.9615], ["Hf", 0.7357, 0.5015, 0.7976], ["O", 0.3465, 0.8909, 0.7111], ["Hf", 0.1151, 0.6743, 0.7892], ["Hf", 0.2131, 0.1918, 0.7722], ["Al", 0.5684, 0.6597, 0.6745], ["O", 0.0021, 0.4866, 0.9575], ["O", 0.1819, 0.8362, 0.6476], ["O", 0.3144, 0.092, 0.7574], ["O", 0.6295, 0.4879, 0.908], ["Hf", 0.4092, 0.8994, 0.8227], ["O", 0.6663, 0.3173, 0.7775], ["Al", 0.336, 0.3228, 0.9455], ["O", 0.5405, 0.9818, 0.9598], ["O", 0.0064, 0.0014, 0.6501], ["N", 0.2073, 0.3676, 0.9599], ["O", 0.3021, 0.3495, 0.6932], ["Al", 0.6959, 0.5141, 0.6647], ["O", 0.9757, 0.2385, 0.8449], ["Al", 0.6793, 0.0875, 0.9329], ["Hf", 0.9063, 0.9283, 0.864], ["Hf", 0.8371, 0.972, 0.7406], ["O", 0.1387, 0.5623, 0.855], ["O", 0.7049, 0.3788, 0.9598], ["O", 0.899, 0.7613, 0.8483], ["Hf", 0.9879, 0.2979, 0.7355], ["O", 0.9508, 0.0014, 0.9625], ["O", 0.2129, 0.0415, 0.7033], ["Al", 0.2359, 0.5202, 0.7652], ["O", 0.6582, 0.3369, 0.6508], ["Al", 0.4969, 0.1738, 0.6636], ["O", 0.2909, 0.2724, 0.9103], ["O", 0.1137, 0.0921, 0.8619], ["Al", 0.8609, 0.8536, 0.6665], ["N", 0.0752, 0.1395, 0.8049], ["O", 0.1859, 0.6441, 0.6935], ["O", 0.1241, 0.9796, 0.9177], ["Al", 0.7092, 0.2123, 0.7528], ["O", 0.5451, 0.5258, 0.6478], ["N", 0.9296, 0.5737, 0.8113], ["Hf", 0.6303, 0.7855, 0.811], ["O", 0.4223, 0.6432, 0.6911], ["O", 0.8373, 0.5154, 0.6868], ["Al", 0.3858, 0.0658, 0.7246], ["Al", 0.6669, 0.996, 0.6716], ["O", 0.6293, 0.6929, 0.8685], ["O", 0.8252, 0.6873, 0.6491], ["Al", 0.3423, 0.8723, 0.8958], ["Hf", 0.721, 0.579, 0.8729], ["O", 0.5018, 0.4619, 0.9602], ["Hf", 0.8377, 0.6415, 0.7179], ["N", 0.5085, 0.0082, 0.6555], ["N", 0.5771, 0.5832, 0.7972], ["N", 0.8894, 0.8428, 0.7062], ["Hf", 0.8016, 0.8726, 0.9385], ["O", 0.9583, 0.1324, 0.7141], ["O", 0.6251, 0.7851, 0.9633], ["N", 0.624, 0.5544, 0.7004], ["O", 0.2848, 0.7871, 0.7603], ["N", 0.6856, 0.8412, 0.6566], ["Hf", 0.4978, 0.874, 0.7445], ["Hf", 0.192, 0.1638, 0.6706], ["Hf", 0.8802, 0.103, 0.8073], ["O", 0.3419, 0.6838, 0.9615], ["O", 0.3116, 0.6534, 0.6444], ["O", 0.8111, 0.3056, 0.7217], ["N", 0.6681, 0.9293, 0.9157], ["Hf", 0.9393, 0.2595, 0.8878], ["Al", 0.2705, 0.0135, 0.9399], ["O", 0.1738, 0.3241, 0.6471], ["Hf", 0.0047, 0.761, 0.9211], ["O", 0.396, 0.011, 0.9187]]}, "structure_after_r2scan": {"lattice_angstrom": [[9.567, 5.524, 0.0], [-9.567, 5.524, 0.0], [0.0, 0.0, 46.065]], "sites_fractional": [["Ga", 0.0009, 0.4995, 0.6079], ["Ga", 0.168, 0.8343, 0.6084], ["Ga", 0.0006, 0.0014, 0.6088], ["Ga", 0.1647, 0.3307, 0.6075], ["Ga", 0.3291, 0.6628, 0.605], ["Ga", 0.3328, 0.1657, 0.6082], ["Ga", 0.5022, 0.5016, 0.6082], ["Ga", 0.6663, 0.8312, 0.6131], ["Ga", 0.4992, 0.999, 0.6121], ["Ga", 0.6646, 0.3332, 0.608], ["Ga", 0.834, 0.6712, 0.6084], ["Ga", 0.8315, 0.1673, 0.6122], ["N", 0.1628, 0.6658, 0.5934], ["N", 0.3367, 0.9995, 0.5947], ["N", 0.1651, 0.1643, 0.5943], ["N", 0.3339, 0.4968, 0.5943], ["N", 0.502, 0.8341, 0.5966], ["N", 0.5008, 0.335, 0.5944], ["N", 0.6677, 0.671, 0.5948], ["N", 0.831, 0.0007, 0.5973], ["N", 0.666, 0.1663, 0.5965], ["N", 0.8317, 0.5017, 0.5958], ["N", 0.001, 0.8352, 0.5952], ["N", 0.9959, 0.3283, 0.5949], ["Ga", 0.1656, 0.6668, 0.5519], ["Ga", 0.3346, 0.9999, 0.5529], ["Ga", 0.1665, 0.166, 0.5524], ["Ga", 0.3337, 0.499, 0.5521], ["Ga", 0.502, 0.8351, 0.5536], ["Ga", 0.5, 0.3336, 0.5524], ["Ga", 0.6668, 0.6682, 0.5529], ["Ga", 0.8324, 0.0002, 0.554], ["Ga", 0.6665, 0.1659, 0.5535], ["Ga", 0.833, 0.5005, 0.5529], ["Ga", 0.0004, 0.8338, 0.5527], ["Ga", 0.9987, 0.3317, 0.5528], ["N", 0.0, 0.5, 0.5388], ["N", 0.1667, 0.8333, 0.5388], ["N", 0.0, 0.0, 0.5388], ["N", 0.1667, 0.3333, 0.5388], ["N", 0.3333, 0.6667, 0.5388], ["N", 0.3333, 0.1667, 0.5388], ["N", 0.5, 0.5, 0.5388], ["N", 0.6667, 0.8333, 0.5388], ["N", 0.5, 0.0, 0.5388], ["N", 0.6667, 0.3333, 0.5388], ["N", 0.8333, 0.6667, 0.5388], ["N", 0.8333, 0.1667, 0.5388], ["Ga", 0.0, 0.5, 0.4963], ["Ga", 0.1667, 0.8333, 0.4963], ["Ga", 0.0, 0.0, 0.4963], ["Ga", 0.1667, 0.3333, 0.4963], ["Ga", 0.3333, 0.6667, 0.4963], ["Ga", 0.3333, 0.1667, 0.4963], ["Ga", 0.5, 0.5, 0.4963], ["Ga", 0.6667, 0.8333, 0.4963], ["Ga", 0.5, 0.0, 0.4963], ["Ga", 0.6667, 0.3333, 0.4963], ["Ga", 0.8333, 0.6667, 0.4963], ["Ga", 0.8333, 0.1667, 0.4963], ["N", 0.1667, 0.6667, 0.4824], ["N", 0.3333, 1.0, 0.4824], ["N", 0.1667, 0.1667, 0.4824], ["N", 0.3333, 0.5, 0.4824], ["N", 0.5, 0.8333, 0.4824], ["N", 0.5, 0.3333, 0.4824], ["N", 0.6667, 0.6667, 0.4824], ["N", 0.8333, 1.0, 0.4824], ["N", 0.6667, 0.1667, 0.4824], ["N", 0.8333, 0.5, 0.4824], ["N", 0.0, 0.8333, 0.4824], ["N", 1.0, 0.3333, 0.4824], ["Ga", 0.1667, 0.6667, 0.4399], ["Ga", 0.3333, 1.0, 0.4399], ["Ga", 0.1667, 0.1667, 0.4399], ["Ga", 0.3333, 0.5, 0.4399], ["Ga", 0.5, 0.8333, 0.4399], ["Ga", 0.5, 0.3333, 0.4399], ["Ga", 0.6667, 0.6667, 0.4399], ["Ga", 0.8333, 1.0, 0.4399], ["Ga", 0.6667, 0.1667, 0.4399], ["Ga", 0.8333, 0.5, 0.4399], ["Ga", 0.0, 0.8333, 0.4399], ["Ga", 1.0, 0.3333, 0.4399], ["N", 0.0, 0.5, 0.426], ["N", 0.1667, 0.8333, 0.426], ["N", 0.0, 0.0, 0.426], ["N", 0.1667, 0.3333, 0.426], ["N", 0.3333, 0.6667, 0.426], ["N", 0.3333, 0.1667, 0.426], ["N", 0.5, 0.5, 0.426], ["N", 0.6667, 0.8333, 0.426], ["N", 0.5, 0.0, 0.426], ["N", 0.6667, 0.3333, 0.426], ["N", 0.8333, 0.6667, 0.426], ["N", 0.8333, 0.1667, 0.426], ["Ga", 0.0, 0.5, 0.3836], ["Ga", 0.1667, 0.8333, 0.3836], ["Ga", 0.0, 0.0, 0.3836], ["Ga", 0.1667, 0.3333, 0.3836], ["Ga", 0.3333, 0.6667, 0.3836], ["Ga", 0.3333, 0.1667, 0.3836], ["Ga", 0.5, 0.5, 0.3836], ["Ga", 0.6667, 0.8333, 0.3836], ["Ga", 0.5, 0.0, 0.3836], ["Ga", 0.6667, 0.3333, 0.3836], ["Ga", 0.8333, 0.6667, 0.3836], ["Ga", 0.8333, 0.1667, 0.3836], ["N", 0.1667, 0.6667, 0.3697], ["N", 0.3333, 1.0, 0.3697], ["N", 0.1667, 0.1667, 0.3697], ["N", 0.3333, 0.5, 0.3697], ["N", 0.5, 0.8333, 0.3697], ["N", 0.5, 0.3333, 0.3697], ["N", 0.6667, 0.6667, 0.3697], ["N", 0.8333, 1.0, 0.3697], ["N", 0.6667, 0.1667, 0.3697], ["N", 0.8333, 0.5, 0.3697], ["N", 0.0, 0.8333, 0.3697], ["N", 1.0, 0.3333, 0.3697], ["H", 0.3333, 1.0, 0.3475], ["H", 0.1667, 0.1667, 0.3475], ["H", 0.3333, 0.5, 0.3475], ["H", 0.5, 0.8333, 0.3475], ["H", 0.6667, 0.6667, 0.3475], ["H", 0.6667, 0.1667, 0.3475], ["H", 0.8333, 0.5, 0.3475], ["H", 0.0, 0.8333, 0.3475], ["H", 1.0, 0.3333, 0.3475], ["Ga", 0.0008, 0.4994, 0.0002], ["Ga", 0.1647, 0.8315, 0.9981], ["Ga", 0.9966, 0.0027, 0.0005], ["Ga", 0.1709, 0.3369, 0.999], ["Ga", 0.3369, 0.6681, 0.0024], ["Ga", 0.3329, 0.1643, 0.0018], ["Ga", 0.5, 0.4985, 0.0003], ["Ga", 0.6628, 0.8274, 0.0021], ["Ga", 0.5062, 0.9994, 0.9997], ["Ga", 0.6703, 0.3379, 0.0007], ["Ga", 0.838, 0.6738, 0.9954], ["Ga", 0.8306, 0.1655, 0.0005], ["N", 0.1658, 0.6665, 0.0132], ["N", 0.335, 0.9961, 0.0125], ["N", 0.1663, 0.1676, 0.014], ["N", 0.3378, 0.5022, 0.0151], ["N", 0.5009, 0.8342, 0.0156], ["N", 0.5009, 0.3315, 0.0143], ["N", 0.6693, 0.6628, 0.0138], ["N", 0.8276, 0.999, 0.0148], ["N", 0.6654, 0.1696, 0.0143], ["N", 0.8384, 0.5067, 0.0131], ["N", 0.0013, 0.8359, 0.0129], ["N", 0.001, 0.3328, 0.0134], ["Ga", 0.1661, 0.6669, 0.0561], ["Ga", 0.3336, 0.9988, 0.0557], ["Ga", 0.1661, 0.167, 0.0562], ["Ga", 0.3342, 0.5, 0.0567], ["Ga", 0.5004, 0.8339, 0.0571], ["Ga", 0.5005, 0.3334, 0.0565], ["Ga", 0.6676, 0.6656, 0.056], ["Ga", 0.8325, 0.0001, 0.0567], ["Ga", 0.6662, 0.1671, 0.0564], ["Ga", 0.8345, 0.5021, 0.0557], ["Ga", 0.9994, 0.8328, 0.0554], ["Ga", 0.0005, 0.3333, 0.056], ["N", 0.0, 0.5, 0.0703], ["N", 0.1667, 0.8333, 0.0703], ["N", 0.0, 0.0, 0.0703], ["N", 0.1667, 0.3333, 0.0703], ["N", 0.3333, 0.6667, 0.0703], ["N", 0.3333, 0.1667, 0.0703], ["N", 0.5, 0.5, 0.0703], ["N", 0.6667, 0.8333, 0.0703], ["N", 0.5, 0.0, 0.0703], ["N", 0.6667, 0.3333, 0.0703], ["N", 0.8333, 0.6667, 0.0703], ["N", 0.8333, 0.1667, 0.0703], ["Ga", 0.0, 0.5, 0.1128], ["Ga", 0.1667, 0.8333, 0.1128], ["Ga", 0.0, 0.0, 0.1128], ["Ga", 0.1667, 0.3333, 0.1128], ["Ga", 0.3333, 0.6667, 0.1128], ["Ga", 0.3333, 0.1667, 0.1128], ["Ga", 0.5, 0.5, 0.1128], ["Ga", 0.6667, 0.8333, 0.1128], ["Ga", 0.5, 0.0, 0.1128], ["Ga", 0.6667, 0.3333, 0.1128], ["Ga", 0.8333, 0.6667, 0.1128], ["Ga", 0.8333, 0.1667, 0.1128], ["N", 0.1667, 0.6667, 0.1267], ["N", 0.3333, 1.0, 0.1267], ["N", 0.1667, 0.1667, 0.1267], ["N", 0.3333, 0.5, 0.1267], ["N", 0.5, 0.8333, 0.1267], ["N", 0.5, 0.3333, 0.1267], ["N", 0.6667, 0.6667, 0.1267], ["N", 0.8333, 1.0, 0.1267], ["N", 0.6667, 0.1667, 0.1267], ["N", 0.8333, 0.5, 0.1267], ["N", 0.0, 0.8333, 0.1267], ["N", 1.0, 0.3333, 0.1267], ["Ga", 0.1667, 0.6667, 0.1691], ["Ga", 0.3333, 1.0, 0.1691], ["Ga", 0.1667, 0.1667, 0.1691], ["Ga", 0.3333, 0.5, 0.1691], ["Ga", 0.5, 0.8333, 0.1691], ["Ga", 0.5, 0.3333, 0.1691], ["Ga", 0.6667, 0.6667, 0.1691], ["Ga", 0.8333, 1.0, 0.1691], ["Ga", 0.6667, 0.1667, 0.1691], ["Ga", 0.8333, 0.5, 0.1691], ["Ga", 0.0, 0.8333, 0.1691], ["Ga", 1.0, 0.3333, 0.1691], ["N", 0.0, 0.5, 0.183], ["N", 0.1667, 0.8333, 0.183], ["N", 0.0, 0.0, 0.183], ["N", 0.1667, 0.3333, 0.183], ["N", 0.3333, 0.6667, 0.183], ["N", 0.3333, 0.1667, 0.183], ["N", 0.5, 0.5, 0.183], ["N", 0.6667, 0.8333, 0.183], ["N", 0.5, 0.0, 0.183], ["N", 0.6667, 0.3333, 0.183], ["N", 0.8333, 0.6667, 0.183], ["N", 0.8333, 0.1667, 0.183], ["Ga", 0.0, 0.5, 0.2255], ["Ga", 0.1667, 0.8333, 0.2255], ["Ga", 0.0, 0.0, 0.2255], ["Ga", 0.1667, 0.3333, 0.2255], ["Ga", 0.3333, 0.6667, 0.2255], ["Ga", 0.3333, 0.1667, 0.2255], ["Ga", 0.5, 0.5, 0.2255], ["Ga", 0.6667, 0.8333, 0.2255], ["Ga", 0.5, 0.0, 0.2255], ["Ga", 0.6667, 0.3333, 0.2255], ["Ga", 0.8333, 0.6667, 0.2255], ["Ga", 0.8333, 0.1667, 0.2255], ["N", 0.1667, 0.6667, 0.2394], ["N", 0.3333, 1.0, 0.2394], ["N", 0.1667, 0.1667, 0.2394], ["N", 0.3333, 0.5, 0.2394], ["N", 0.5, 0.8333, 0.2394], ["N", 0.5, 0.3333, 0.2394], ["N", 0.6667, 0.6667, 0.2394], ["N", 0.8333, 1.0, 0.2394], ["N", 0.6667, 0.1667, 0.2394], ["N", 0.8333, 0.5, 0.2394], ["N", 0.0, 0.8333, 0.2394], ["N", 1.0, 0.3333, 0.2394], ["H", 0.3333, 1.0, 0.2616], ["H", 0.1667, 0.1667, 0.2616], ["H", 0.3333, 0.5, 0.2616], ["H", 0.5, 0.8333, 0.2616], ["H", 0.6667, 0.6667, 0.2616], ["H", 0.6667, 0.1667, 0.2616], ["H", 0.8333, 0.5, 0.2616], ["H", 0.0, 0.8333, 0.2616], ["H", 1.0, 0.3333, 0.2616], ["Hf", 0.2299, 0.4879, 0.6763], ["O", 0.2014, 0.5549, 0.8002], ["Hf", 0.5669, 0.824, 0.8762], ["O", 0.6362, 0.7888, 0.7461], ["Hf", 0.8658, 0.3495, 0.6768], ["O", 0.3871, 0.2608, 0.798], ["O", 0.6147, 0.4394, 0.8381], ["O", 0.5192, 0.8618, 0.7896], ["O", 0.4364, 0.7097, 0.8369], ["O", 0.9522, 0.0863, 0.9035], ["O", 0.3864, 0.7368, 0.9095], ["O", 0.0314, 0.0029, 0.7527], ["Al", 0.1326, 0.1203, 0.9011], ["O", 0.0922, 0.4054, 0.9046], ["O", 0.0398, 0.3723, 0.6946], ["Hf", 0.1909, 0.5151, 0.9386], ["Hf", 0.3147, 0.8048, 0.669], ["Al", 0.8374, 0.3448, 0.944], ["O", 0.0439, 0.7501, 0.7328], ["Al", 0.498, 0.8143, 0.9429], ["N", 0.3383, 0.1666, 0.6483], ["O", 0.3863, 0.6129, 0.7507], ["O", 0.7536, 0.5869, 0.7578], ["O", 0.8006, 0.9085, 0.7876], ["O", 0.6549, 0.9668, 0.71], ["Al", 0.6688, 0.5045, 0.9443], ["O", 0.9885, 0.4652, 0.6463], ["Al", 0.4478, 0.4107, 0.8211], ["O", 0.4315, 0.3723, 0.7448], ["O", 0.8666, 0.8119, 0.9013], ["O", 0.4454, 0.9156, 0.8653], ["N", 0.1868, 0.7937, 0.8222], ["Al", 0.1747, 0.7012, 0.7277], ["Al", 0.0595, 0.9187, 0.7237], ["O", 0.1598, 0.8391, 0.9575], ["O", 0.4693, 0.0747, 0.8124], ["Hf", 0.5462, 0.5767, 0.7525], ["N", 0.8324, 0.1519, 0.766], ["O", 0.8069, 0.1857, 0.9615], ["N", 0.7737, 0.2456, 0.9101], ["Al", 0.4549, 0.3656, 0.7079], ["O", 0.087, 0.5253, 0.7479], ["O", 0.7984, 0.1579, 0.6544], ["O", 0.1609, 0.3319, 0.7581], ["Al", 0.4647, 0.1585, 0.7811], ["N", 0.8279, 0.6805, 0.9532], ["N", 0.2924, 0.3962, 0.8375], ["Hf", 0.0413, 0.6589, 0.8532], ["N", 0.7364, 0.9288, 0.8434], ["O", 0.1547, 0.7742, 0.8915], ["N", 0.5206, 0.0658, 0.7497], ["Al", 0.266, 0.5445, 0.8359], ["O", 0.4785, 0.215, 0.7007], ["Al", 0.1361, 0.2272, 0.8389], ["O", 0.9001, 0.5941, 0.8904], ["O", 0.323, 0.1616, 0.9612], ["Hf", 0.7267, 0.4895, 0.7981], ["O", 0.3381, 0.8848, 0.7109], ["Hf", 0.1016, 0.6639, 0.789], ["Hf", 0.2023, 0.18, 0.7728], ["Al", 0.5624, 0.6565, 0.6749], ["O", 0.0064, 0.4869, 0.9572], ["O", 0.1834, 0.8312, 0.6476], ["O", 0.304, 0.0811, 0.7576], ["O", 0.6247, 0.4691, 0.9085], ["Hf", 0.3974, 0.887, 0.8226], ["O", 0.6574, 0.3049, 0.7781], ["Al", 0.3355, 0.3203, 0.9451], ["O", 0.5372, 0.9805, 0.9604], ["O", 0.0019, 0.9971, 0.6501], ["N", 0.2114, 0.3727, 0.9595], ["O", 0.2976, 0.347, 0.6933], ["Al", 0.6896, 0.5096, 0.665], ["O", 0.9642, 0.2222, 0.8458], ["Al", 0.6695, 0.0863, 0.9328], ["Hf", 0.9027, 0.9175, 0.8624], ["Hf", 0.8279, 0.9643, 0.7406], ["O", 0.134, 0.5515, 0.8556], ["O", 0.7078, 0.3769, 0.9603], ["O", 0.8838, 0.7463, 0.8475], ["Hf", 0.9809, 0.2889, 0.7353], ["O", 0.9523, 0.001, 0.9625], ["O", 0.2039, 0.038, 0.7035], ["Al", 0.2254, 0.5103, 0.7653], ["O", 0.6508, 0.3328, 0.6507], ["Al", 0.49, 0.1676, 0.6638], ["O", 0.2828, 0.266, 0.9104], ["O", 0.108, 0.0847, 0.863], ["Al", 0.8563, 0.8485, 0.6666], ["N", 0.0646, 0.125, 0.8058], ["O", 0.1782, 0.6364, 0.6935], ["O", 0.122, 0.9735, 0.9181], ["Al", 0.7004, 0.2024, 0.7527], ["O", 0.5402, 0.5233, 0.6479], ["N", 0.9206, 0.5585, 0.8122], ["Hf", 0.6214, 0.7772, 0.809], ["O", 0.4181, 0.6489, 0.6906], ["O", 0.8287, 0.5088, 0.6874], ["Al", 0.3775, 0.0584, 0.7248], ["Al", 0.664, 0.992, 0.6718], ["O", 0.6161, 0.6769, 0.8737], ["O", 0.8205, 0.6823, 0.6492], ["Al", 0.3356, 0.8618, 0.8961], ["Hf", 0.7098, 0.5654, 0.8735], ["O", 0.5018, 0.4589, 0.9602], ["Hf", 0.83, 0.6344, 0.7184], ["N", 0.5051, 0.0038, 0.6556], ["N", 0.5677, 0.5728, 0.7973], ["N", 0.8806, 0.835, 0.7063], ["Hf", 0.8073, 0.8856, 0.9362], ["O", 0.9554, 0.1253, 0.714], ["O", 0.6325, 0.792, 0.9624], ["N", 0.6159, 0.5493, 0.7006], ["O", 0.2759, 0.7748, 0.7599], ["N", 0.6819, 0.8375, 0.6564], ["Hf", 0.4874, 0.8649, 0.7445], ["Hf", 0.1853, 0.1593, 0.671], ["Hf", 0.8727, 0.095, 0.8072], ["O", 0.3444, 0.6846, 0.9625], ["O", 0.3025, 0.6429, 0.6441], ["O", 0.8022, 0.2957, 0.7215], ["N", 0.6579, 0.9282, 0.9151], ["Hf", 0.9313, 0.248, 0.8886], ["Al", 0.2693, 0.0081, 0.9398], ["O", 0.1667, 0.3194, 0.6471], ["Hf", 0.9996, 0.7544, 0.9212], ["O", 0.3936, 0.0035, 0.9185]]}, "definitions": "The barrier for holes is the channel's valence edge less the insulator's, and that for electrons is the insulator's conduction edge less the channel's. By our own rule, the glass's valence edge passes over one filled level for every 20 anions, which in oxides usually puts it 0.2 to 0.7 eV under the highest, and with nitrogen can put it further. Its conduction edge passes over up to as many empty levels that are spread over fewer than ten atoms.", "run_times": ["r²SCAN and HSE06 on the channel's crystal (4 atoms): 11 s on 16 vCPUs (Intel Xeon).", "melt, quench and vibrations of the glass with PET-MAD, 6 runs (114 atoms): 3,104 to 4,281 s each on 4 vCPUs (AMD EPYC).", "r²SCAN relaxation of the glass in the DFT code, 6 runs (114 atoms): 205 to 747 s each on 16 vCPUs (Intel Xeon).", "levels of the glass in the DFT code, once with HSE06 and twice with dielectric-dependent PBE0, 6 runs (114 atoms): 409 to 640 s each on 16 vCPUs (AMD EPYC).", "melt and quench of the insulator on the channel with PET-MAD, 10 runs (295 atoms): 1,463 to 2,541 s each on 16 vCPUs (AMD EPYC).", "r²SCAN relaxation of the stack in the DFT code, 10 runs (385 atoms): 346 to 1,913 s each on 16 vCPUs (AMD EPYC, Intel Xeon)."]}